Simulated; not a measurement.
{"formula": "Ag2SnTeSe2", "space_group": "Cmc2_1", "property": "point defect", "of": {"defect": "V on Sn's site"}, "method": {"name": "HSE06 supercell at one k-point, with the atoms held where r²SCAN+rVV10 left them after a search in PBEsol, and corrected for its size", "program": "VASP 6.6.1, with our DFT code for the band gap and the permittivities, and pydefect 0.10.1 for the correction", "known_error": "Twelve levels of V to Ni in five semiconductors, none an oxide or halide, lay 0.2 eV too near the valence band on average and up to 0.75."}, "notes": ["Where V has a partly filled d or f shell, its levels are less sure, since its structures and spins come from semilocal functionals, and a hybrid too can misplace such a shell.", "Only the nearest neighbours are listed, so longer bonds may be left out.", "The remaining notes are on the crystal's structure and ground state.", "The ground state's two gaps alone don't show whether spin–orbit coupling has inverted the bands.", "r²SCAN+rVV10 puts Cu's and Ag's filled d levels too high, so such a compound's gap is typically 0.6 to 1.1 eV too narrow, and can close."], "caution": "Some of these results are doubtful; see the notes after them.", "values": {"host_band_gap_eV": 0.75, "stable_charges": [0, -1], "transition_levels": [{"charges": "0/-1", "above_valence_band_eV": 0.35, "below_conduction_band_eV": 0.39}]}, "structure": {"cell": {"a": 12.781, "b": 7.557, "c": 7.246}, "sites": [["Ag", "8b", 0.1724, 0.1549, 0], ["Sn", "4a", 0, 0.3161, 0.4534], ["Te", "4a", 0, 0.3271, 0.8446], ["Se", "8b", 0.1682, 0.1672, 0.3611]], "relaxed_in": "r²SCAN+rVV10", "starting_structure": "a calculated one from the Alexandria database"}, "ground_state": {"method": "r²SCAN+rVV10", "program": "our DFT code", "energy_above_hull_meV_per_atom": 61, "magnetic_order": "none"}, "notes_on_the_results": {"notes": ["Charges from +1 to −1 were calculated, in a supercell of 48 atoms whose images lie 10.5 Å apart. There, at one mean-value k-point, away from Γ, VASP relaxed 15 defect structures with PBEsol, and then, with r²SCAN+rVV10, the best at each charge that the defect held. A relaxation stops, often at its first step in the second functional, once it is predicted to gain under 4 meV more in the first or 8 meV in the second, and that gain is counted. One that runs out of steps may have up to 50 meV left. The size correction (after Kumagai and Oba) uses a static permittivity of 10.7 to 12.9 by axis, from our DFT code's perturbation theory with r²SCAN. That functional gives this crystal a direct gap of only 0.27 eV, so the permittivity is a rough one, from a coarse k-mesh that avoids the points of high symmetry.", "VASP then ran HSE06 on three of the defect's structures and on the perfect cell, with the atoms held. Those are the states that were stable in r²SCAN or might become so, with any other spin that lay lowest in PBEsol but that neither of the two could hold, and the hybrid hasn't tested any other charge. The valence-band top is the perfect cell's highest level, moved by r²SCAN's step from its k-point to the true top, and the gap of 0.7 eV is HSE06's by our DFT code. These values leave out spin–orbit coupling, which narrows the ground state's gap by 0.09 eV.", "As the Fermi level rises through the gap, the defect's charge goes from 0 to −1. (0/−1) lies 0.35 eV above the valence-band top and 0.39 eV below the conduction-band bottom. No positive state was found to be stable in the gap.", "Counting from the valence-band top, the study from r²SCAN+rVV10's energies, in the same gap, has (0/−1) at 0.69 eV.", "At a charge of 0, with one unpaired electron and 73% of the atoms' spin on one V, it has 2 Se at 2.31 Å and 2 Te at 2.66 Å, where Sn had 2 Se at 2.52 Å and 2 Te at 2.81 to 2.84 Å. At a charge of −1, with two unpaired electrons and 89% of the atoms' spin on one V, it has 2 Se at 2.37 Å and 2 Te at 2.68 to 2.71 Å, where Sn had 2 Se at 2.52 Å and 2 Te at 2.81 to 2.84 Å."]}, "run_times": {"this_property": ["Our DFT code, r²SCAN single point, 2 runs (12 atoms): 8 s (36 k-points) and 26 s (5×5×5 k-mesh) on 4 vCPUs.", "Our DFT code, r²SCAN single point with band energies, 3 runs (12 atoms, 72 k-points): from 17 s (bands at 4 k-points) to 1.8 min (bands at 76 k-points) on 4 vCPUs (Intel Xeon), summing to 2.4 min.", "Our DFT code, HSE06 single point with band energies, 2 runs (12 atoms, 60 k-points): 3.6 min (bands at 2 k-points) and 4.6 min (bands at 5 k-points) on 16 vCPUs (AMD EPYC).", "Our DFT code, HSE06 single point (12 atoms, 60 k-points): 3.1 min on 16 vCPUs (AMD EPYC).", "Our DFT code, r²SCAN single point with band energies (12 atoms, 64 k-points, bands at 4 k-points): 22 s on 4 vCPUs (AMD EPYC).", "Our DFT code, r²SCAN DFPT permittivity and Born charges with their ground state (12 atoms, 3×3×3 k-mesh): 4.0 min on 16 vCPUs (AMD EPYC).", "Our DFT code, r²SCAN DFPT Γ-point phonons with their ground state (12 atoms, 3×3×3 k-mesh): 17 min on 16 vCPUs (AMD EPYC).", "pydefect, finite-size charge corrections, 16 runs: 2 to 3 s each on 4 vCPUs (AMD EPYC), summing to 43 s.", "Its runs, timed or not, include those on the perfect crystal, and the semilocal search for the defect's structures."]}}